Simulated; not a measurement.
{"material": "amorphous SiO₂/largely crystalline HfO₂ with an oxide layer of 75% Lu and 25% V", "family": "dipole layers between amorphous silica and largely crystalline hafnia", "design": {"dopant": "Lu", "codopant": "V", "share": 25}, "added_cations_1e14_per_cm2": {"Lu": 5.44, "V": 1.81}, "method": "Learned potentials made this structure. NEP89 quenched the two films, and PET-MAD relaxed them, and then, with every mass set to 25 u, melted the middle of the stack at 5000 K, held it at 3200 K for 4.5 ps, cooled it to 1400 K in 9 ps and then to 100 K, and relaxed it. r²SCAN at 500 eV (PAW, Γ point, dipole correction) then relaxed it for up to 12 steps, towards 0.12 eV/Å. Atoms tagged 0 stayed where the potentials put them, and those tagged 2 moved as one body. The undoped stacks' and crystalline oxides' values were calculated beforehand in the DFT code, with the same PAW files. A threshold shift is the vacuum step of a blank, which is the same stack with a layer of HfO₂, less this stack's.", "check_against_measurements": "This method missed its check: for six elements, differences between mean shifts were 0.32 V off, where 0.25 was allowed and predicting no change gives 0.44. That supports a large change's direction, and not its size. The other quantities are unchecked. No measured shift was compared for Lu. No measured shift was compared for V.", "limits": "There is no silicon channel, gate metal or fixed charge, and the layer was put at the interface by hand. The potentials have no explicit long-range electrostatics. PET-MAD's energies favour large dipoles more than r²SCAN's do, so it probably exaggerates differences between layers. The slab's free faces can set its gap. The melt's height is fixed by an assumed volume for each oxide, which the added thickness mostly repeats.", "note": "This is one small glass. Its step scatters from glass to glass by 0.6 to 1.2 V, depending on the layer, so only the mean of many is a prediction. A state's shares are as the DFT code divides it among the atoms, and another division would give other shares.", "zero_of_the_shifts": "The blank only adds HfO₂ to HfO₂, which should shift nothing, yet its vacuum step lies 0.26 ± 0.05 V from that of the stack with no layer, for an unknown cause. So the zero of these shifts is unsure by about that much, and those from the blank were mostly more negative than the measured ones. This layer's mean shift is negative from the blank and positive from the stack with no layer, so the calculation doesn't show which way it moves a threshold.", "threshold_shift_of_all_cells_V": {"mean": -0.107, "standard_error": 0.081, "cells": 127, "mean_from_the_stack_with_no_layer": 0.166}, "r2SCAN": {"vacuum_step_hafnia_less_silica_eV": -0.795, "slab_gap_eV": 1.904, "highest_filled_state_shares": {"O": 0.96, "Si": 0.0, "Hf": 0.04, "Lu": 0.0, "V": 0.0}, "lowest_empty_state_shares": {"O": 0.26, "Si": 0.0, "Hf": 0.02, "Lu": 0.01, "V": 0.72}, "threshold_shift_V": -0.823, "largest_force_left_eV_per_angstrom": 0.101, "dopants": {"Lu": {"effective_coordination_number": 5.15, "oxygen_bond_angstrom": 2.194, "share_of_its_oxygens_on_Si": 0.43, "share_of_its_oxygens_on_Hf": 0.5}, "V": {"effective_coordination_number": 4.26, "oxygen_bond_angstrom": 1.755, "share_of_its_oxygens_on_Si": 0.0, "share_of_its_oxygens_on_Hf": 0.5}}, "Si_O_Si_bridges": 42, "oxygens_on_one_Si": 12, "O_O_bonds": 0}, "structure_from_the_learned_potentials": {"cell_angstrom": [10.5, 10.5, 30.0], "elements": "O O O O O O Si Si O Si Si O Si Si O O O Si O O O O O Si O Si O O O O O O Si O O Si Si Si O Si O O O O Si O O O Si O O Si Si Si O Si O O O Si O Si O O O Si O O O Si O O O Hf O Hf O O Hf O O O O O Hf Hf O O O O O O Hf O Hf O O O O Hf O O O O O O Hf Hf Hf Hf O O Hf O O O Hf Hf O O O Hf O O O Hf Hf Hf O Hf O O O Hf Hf O O Hf O O O O O Hf Lu O O O O O Lu O O O O Lu Lu Lu V Lu O O O O O V", "tags": "0100101101011100000011111000011001011101100101010000111000100011111111112112211222121222121121121111222111121211222221222121222221211211121121111111111111111111111111", "positions_angstrom": [[6.141, 8.973, 7.732], [7.82, 5.325, 13.332], [9.391, 1.949, 9.492], [10.166, 5.298, 6.686], [1.182, 7.738, 10.199], [6.963, 2.756, 8.844], [8.324, 3.23, 9.644], [2.744, 6.377, 14.015], [1.742, 6.793, 5.914], [4.73, 8.769, 10.824], [8.683, 5.002, 7.292], [7.767, 9.316, 13.437], [7.121, 4.467, 12.196], [2.801, 1.519, 14.468], [5.403, 3.307, 6.887], [3.148, 7.397, 8.091], [1.824, 9.548, 8.415], [3.17, 6.574, 6.686], [3.683, 3.306, 8.864], [4.172, 9.455, 9.481], [4.461, 2.165, 11.238], [8.595, 0.103, 11.505], [2.953, 8.0, 14.303], [3.458, 3.229, 10.5], [4.59, 7.199, 10.599], [0.199, 6.823, 6.436], [8.494, 9.266, 7.008], [4.538, 7.1, 5.958], [6.724, 8.22, 5.437], [0.267, 1.25, 12.47], [1.856, 2.728, 13.874], [7.877, 6.436, 7.071], [0.592, 8.653, 9.002], [1.998, 2.839, 11.089], [10.077, 9.801, 9.485], [9.026, 0.417, 9.937], [2.704, 9.155, 13.222], [5.249, 2.102, 12.66], [7.638, 0.006, 9.246], [5.131, 10.041, 16.977], [8.674, 1.467, 15.835], [3.407, 5.007, 6.938], [8.854, 4.558, 8.865], [10.02, 7.009, 12.106], [5.357, 8.448, 6.375], [3.86, 10.27, 17.984], [4.016, 9.436, 6.717], [4.291, 1.874, 13.96], [8.147, 7.855, 6.226], [7.968, 3.675, 6.607], [6.979, 1.038, 6.899], [7.304, 10.127, 7.72], [0.982, 2.686, 12.389], [5.053, 5.692, 10.35], [6.282, 0.866, 12.595], [4.506, 4.257, 7.853], [0.11, 7.644, 7.838], [5.345, 5.358, 8.767], [6.258, 9.142, 11.208], [3.329, 9.028, 8.165], [9.567, 7.525, 5.458], [6.842, 2.643, 7.234], [8.03, 3.505, 11.2], [1.212, 8.892, 12.535], [3.584, 6.669, 17.279], [7.145, 10.091, 12.166], [3.896, 4.728, 10.946], [2.196, 6.484, 12.41], [6.411, 5.484, 11.158], [0.998, 7.394, 11.758], [4.066, 5.628, 14.518], [2.431, 0.073, 13.88], [10.323, 3.583, 24.561], [7.906, 8.481, 18.351], [1.207, 5.254, 17.808], [10.321, 10.273, 23.036], [5.072, 9.155, 22.749], [6.684, 5.249, 20.985], [5.091, 6.455, 20.275], [5.071, 6.433, 22.55], [5.072, 3.904, 22.74], [6.819, 3.584, 24.559], [6.989, 2.749, 20.522], [8.571, 9.158, 22.743], [5.17, 3.536, 20.275], [6.821, 5.022, 23.03], [10.324, 6.389, 24.501], [10.319, 1.14, 24.513], [6.86, 10.418, 20.78], [1.57, 9.154, 22.744], [8.89, 4.756, 18.766], [3.774, 4.979, 20.916], [1.57, 7.681, 24.133], [3.14, 0.125, 20.838], [3.054, 1.839, 17.895], [8.572, 3.908, 22.747], [2.026, 7.311, 19.417], [9.696, 7.615, 14.746], [0.981, 8.048, 17.115], [8.32, 1.405, 20.479], [5.079, 1.182, 22.552], [8.571, 6.436, 22.547], [3.318, 8.829, 24.563], [8.017, 8.934, 16.27], [9.226, 7.884, 19.919], [1.33, 0.503, 18.592], [7.155, 1.853, 16.942], [1.571, 2.434, 24.138], [4.938, 10.238, 19.935], [5.071, 7.682, 24.136], [2.301, 1.427, 16.003], [10.161, 2.439, 20.368], [10.323, 5.02, 23.03], [3.322, 6.387, 24.505], [1.576, 6.431, 22.547], [10.32, 8.831, 24.56], [3.321, 10.268, 23.035], [10.13, 0.911, 17.145], [6.82, 6.39, 24.504], [6.822, 8.832, 24.562], [8.572, 1.188, 22.552], [1.397, 1.277, 20.519], [1.573, 3.901, 22.743], [10.299, 5.181, 20.846], [3.322, 3.581, 24.56], [3.322, 5.019, 23.03], [8.57, 7.686, 24.132], [5.073, 2.436, 24.134], [3.324, 1.139, 24.504], [0.31, 4.014, 19.255], [1.567, 1.181, 22.555], [5.421, 1.047, 16.418], [0.303, 2.784, 17.487], [6.822, 10.274, 23.037], [8.281, 5.21, 16.853], [10.383, 10.395, 20.88], [5.208, 4.88, 18.835], [8.572, 2.435, 24.139], [9.091, 7.076, 17.344], [2.142, 2.883, 19.5], [6.826, 1.141, 24.512], [5.194, 8.964, 15.82], [8.446, 1.397, 18.423], [8.513, 6.074, 20.381], [1.322, 3.951, 15.924], [3.325, 3.568, 16.902], [9.611, 9.642, 18.06], [6.289, 9.812, 18.176], [6.73, 6.281, 16.125], [4.628, 8.335, 20.066], [0.552, 8.917, 19.443], [6.913, 7.007, 19.245], [9.662, 4.635, 15.645], [1.447, 5.758, 14.772], [0.058, 3.949, 12.517], [9.992, 10.064, 13.341], [4.873, 5.073, 16.511], [9.886, 5.528, 13.609], [9.823, 8.399, 16.172], [6.729, 7.971, 14.894], [6.053, 3.466, 12.912], [3.844, 9.237, 12.101], [4.691, 1.892, 19.202], [10.413, 10.015, 15.541], [6.812, 3.742, 16.773], [2.017, 6.81, 17.828]]}, "structure_after_r2SCAN": {"cell_angstrom": [10.5, 10.5, 30.0], "elements": "O O O O O O Si Si O Si Si O Si Si O O O Si O O O O O Si O Si O O O O O O Si O O Si Si Si O Si O O O O Si O O O Si O O Si Si Si O Si O O O Si O Si O O O Si O O O Si O O O Hf O Hf O O Hf O O O O O Hf Hf O O O O O O Hf O Hf O O O O Hf O O O O O O Hf Hf Hf Hf O O Hf O O O Hf Hf O O O Hf O O O Hf Hf Hf O Hf O O O Hf Hf O O Hf O O O O O Hf Lu O O O O O Lu O O O O Lu Lu Lu V Lu O O O O O V", "tags": "0100101101011100000011111000011001011101100101010000111000100011111111112112211222121222121121121111222111121211222221222121222221211211121121111111111111111111111111", "positions_angstrom": [[6.141, 8.973, 7.732], [7.971, 5.365, 13.255], [9.391, 1.949, 9.492], [10.166, 5.298, 6.686], [1.242, 7.736, 10.153], [6.963, 2.756, 8.844], [8.331, 3.225, 9.636], [2.924, 6.528, 13.953], [1.742, 6.793, 5.914], [4.803, 8.806, 10.808], [8.683, 5.002, 7.292], [7.847, 9.368, 13.376], [7.205, 4.486, 12.184], [2.822, 1.659, 14.423], [5.403, 3.307, 6.887], [3.148, 7.397, 8.091], [1.824, 9.548, 8.415], [3.17, 6.574, 6.686], [3.683, 3.306, 8.864], [4.172, 9.455, 9.481], [4.565, 2.245, 11.241], [8.608, 0.194, 11.486], [3.017, 8.148, 14.292], [3.507, 3.255, 10.5], [4.685, 7.233, 10.61], [0.199, 6.823, 6.436], [8.494, 9.266, 7.008], [4.538, 7.1, 5.958], [6.724, 8.22, 5.437], [0.299, 1.322, 12.448], [1.876, 2.85, 13.809], [7.877, 6.436, 7.071], [0.592, 8.653, 9.002], [2.062, 2.818, 11.061], [10.077, 9.801, 9.485], [9.031, 0.426, 9.918], [2.814, 9.288, 13.194], [5.314, 2.181, 12.683], [7.638, 0.006, 9.246], [5.372, 10.286, 16.862], [8.954, 1.657, 15.745], [3.407, 5.007, 6.938], [8.854, 4.558, 8.865], [10.145, 7.202, 12.131], [5.357, 8.448, 6.375], [4.114, 10.539, 17.874], [4.016, 9.436, 6.717], [4.313, 2.037, 13.953], [8.147, 7.855, 6.226], [7.968, 3.675, 6.607], [6.979, 1.038, 6.899], [7.304, 10.127, 7.72], [1.007, 2.755, 12.332], [5.092, 5.709, 10.353], [6.294, 0.896, 12.644], [4.506, 4.257, 7.853], [0.11, 7.644, 7.838], [5.345, 5.358, 8.767], [6.333, 9.208, 11.157], [3.329, 9.028, 8.165], [9.567, 7.525, 5.458], [6.842, 2.643, 7.234], [8.053, 3.479, 11.192], [1.37, 9.04, 12.421], [3.845, 6.826, 17.149], [7.179, 10.162, 12.145], [3.912, 4.767, 10.937], [2.358, 6.637, 12.357], [6.452, 5.474, 11.149], [1.132, 7.513, 11.733], [4.307, 5.863, 14.408], [2.536, 0.2, 13.85], [10.596, 3.864, 24.442], [8.168, 8.748, 18.242], [1.479, 5.46, 17.718], [10.594, 10.554, 22.916], [5.344, 9.436, 22.629], [6.948, 5.5, 20.857], [5.361, 6.723, 20.144], [5.344, 6.714, 22.43], [5.345, 4.184, 22.62], [7.092, 3.865, 24.439], [7.276, 2.988, 20.358], [8.844, 9.439, 22.624], [5.467, 3.806, 20.15], [7.094, 5.303, 22.91], [10.597, 6.67, 24.382], [10.592, 1.421, 24.393], [7.143, 10.672, 20.668], [1.843, 9.434, 22.625], [9.146, 4.98, 18.712], [4.056, 5.251, 20.788], [1.843, 7.962, 24.013], [3.418, 0.394, 20.722], [3.296, 2.055, 17.82], [8.845, 4.189, 22.628], [2.309, 7.561, 19.284], [9.914, 7.736, 14.667], [1.253, 8.198, 16.922], [8.618, 1.654, 20.362], [5.352, 1.463, 22.432], [8.844, 6.717, 22.427], [3.591, 9.11, 24.444], [8.217, 9.084, 16.169], [9.494, 8.142, 19.8], [1.59, 0.722, 18.504], [7.436, 1.962, 16.874], [1.844, 2.715, 24.018], [5.222, 10.521, 19.838], [5.344, 7.963, 24.016], [2.296, 1.618, 15.964], [10.439, 2.708, 20.326], [10.596, 5.301, 22.91], [3.595, 6.668, 24.386], [1.849, 6.712, 22.428], [10.592, 9.112, 24.44], [3.594, 10.548, 22.915], [10.454, 1.099, 16.994], [7.094, 6.671, 24.384], [7.095, 9.112, 24.442], [8.845, 1.469, 22.432], [1.654, 1.522, 20.416], [1.846, 4.182, 22.624], [10.575, 5.468, 20.742], [3.596, 3.862, 24.441], [3.595, 5.3, 22.911], [8.843, 7.967, 24.012], [5.346, 2.717, 24.014], [3.597, 1.42, 24.385], [0.563, 4.256, 19.183], [1.84, 1.462, 22.435], [5.687, 1.246, 16.22], [0.493, 3.011, 17.461], [7.094, 10.555, 22.917], [8.503, 5.376, 16.815], [10.639, 10.647, 20.76], [5.48, 5.134, 18.696], [8.845, 2.716, 24.019], [9.331, 7.265, 17.269], [2.415, 3.113, 19.402], [7.099, 1.422, 24.393], [5.364, 9.125, 15.792], [8.779, 1.533, 18.334], [8.783, 6.341, 20.276], [1.501, 4.105, 15.874], [3.557, 3.71, 16.744], [9.928, 9.809, 17.873], [6.575, 10.149, 18.041], [6.955, 6.4, 16.059], [4.934, 8.616, 19.906], [0.83, 9.152, 19.337], [7.183, 7.265, 19.126], [9.856, 4.793, 15.583], [1.648, 5.846, 14.674], [0.125, 4.057, 12.36], [10.056, 10.069, 13.256], [5.126, 5.199, 16.413], [10.022, 5.618, 13.544], [10.074, 8.541, 16.082], [6.867, 8.092, 14.862], [6.161, 3.511, 12.965], [3.989, 9.324, 12.109], [4.979, 2.159, 19.065], [10.6, 10.145, 15.394], [7.09, 3.858, 16.757], [2.287, 7.011, 17.706]]}, "run_times": ["melt and quench of 2 cells with the learned potential PET-MAD, 64 runs (166 atoms): 2,154 to 5,784 s each on 4 vCPUs (AMD EPYC, Intel Xeon).", "r²SCAN relaxation, 128 runs (166 atoms): 105 to 1,331 s each on 16 vCPUs (AMD EPYC, Intel Xeon).", "HSE06 single point, 4 runs (166 atoms): 448 to 877 s each on 16 vCPUs (AMD EPYC, Intel Xeon)."]}